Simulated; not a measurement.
{"formula": "Au4In3Sb", "space_group": "Pmm2", "property": "plasma frequency and Fermi velocity", "method": {"name": "r²SCAN", "program": "The DFT code and BoltzTraP2 26.3.1", "known_error": "In our tests on 28 metals, its plasma frequencies missed the measured ones by 13% in the median and were mostly too high, most of all in the magnets Fe and FeSn, at 1.7 and 2.6 times the measured."}, "notes": ["BoltzTraP2 interpolated the bands from 1428 irreducible k-points. The sums over the Fermi surface are at 300 K, without spin–orbit coupling. The plasma frequency is Drude's, unscreened. All electrons are taken to have one mean free path λ, which isn't calculated. Correlations that make electrons heavier are left out."], "values": {"plasma_frequency_eV": 6.4, "rms_fermi_velocity_1e5_m_per_s": 10.3, "resistivity_times_mean_free_path_1e-16_ohm_m2": 12.9, "lowest_plasma_frequency_eV": 5.25, "highest_plasma_frequency_eV": 7.08, "resistivity_times_mean_free_path_along_best_axis_1e-16_ohm_m2": 10.7, "resistivity_times_mean_free_path_along_worst_axis_1e-16_ohm_m2": 18.0}, "structure": {"cell": {"a": 3.937, "b": 4.075, "c": 10.745}, "sites": [["Au", "1a", 0, 0, 0], ["Au", "1b", 0, 0.5, 0.1967], ["Au", "1c", 0.5, 0, 0.5089], ["Au", "1d", 0.5, 0.5, 0.6971], ["In", "1a", 0, 0, 0.7376], ["In", "1b", 0, 0.5, 0.457], ["In", "1c", 0.5, 0, 0.248], ["Sb", "1d", 0.5, 0.5, 0.9562]], "relaxed_in": "r²SCAN", "starting_structure": "a calculated one, made by putting other elements into a structure from the Materials Project or the Crystallography Open Database and relaxing it with the learned potential PET-OMat"}, "ground_state": {"method": "r²SCAN", "program": "dft", "energy_above_hull_meV_per_atom": 34, "magnetic_order": "none"}, "notes_on_the_results": {"notes": ["The plasma frequency is 7.08 eV along a, 6.71 along b and 5.25 along c, with a root mean square of 6.40. On their own k-mesh, these sums have 0.32 states per eV and atom at the Fermi level.", "The resistivity times λ is 10.7 × 10⁻¹⁶ Ω m² along a, 12.0 along b and 18.0 along c, with a harmonic mean of 12.9."]}, "run_times": {"this_property": ["r²SCAN single point with band energies (8 atoms, 270 k-points, bands at 82 k-points): 42 s on 4 vCPUs (AMD EPYC).", "r²SCAN single point with band energies, 7 runs (8 atoms, 270 k-points): from 14 s (bands at 225 k-points) to 27 s (bands at 714 k-points) on 16 vCPUs (AMD EPYC), summing to 2.6 min.", "BoltzTraP2, band interpolation and Boltzmann transport, 4 runs (8 atoms, 7 bands): from 14 s (225 irreducible k-points) to 21 s (516 irreducible k-points) on 4 vCPUs, summing to 70 s.", "Together these used 50 vCPU-minutes."]}}